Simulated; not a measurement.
{"formula": "Sb1.25Y0.75S3", "space_group": "Pnma", "property": "random alloy", "of": {"alloy": "(Sb1-xYx)2S3", "x": 0.375}, "method": {"name": "r²SCAN+rVV10 on a special quasirandom cell of 120 atoms, at 0 K and without the entropy of mixing; the gap is HSE06's without spin–orbit coupling, self-consistent on one k-point, plus what a dense mesh adds in the end members, and with degenerate band edges averaged", "program": "The DFT code, and icet 4.0 for the arrangement", "known_error": "In our tests on 150 semiconductors to which it gave 1 to 4 eV, HSE06 missed the measured gap by 0.3 eV on average, and was up to about 1 eV too narrow in ionic ones."}, "notes": ["Y is spread evenly over 2 kinds of site, though real atoms may prefer one.", "The formation energy is relative to hcp Y (ferromagnetic in r²SCAN+rVV10, unlike the real metal; the moments lower that metal by about 40 meV per Y atom), rhombohedral Sb and orthorhombic S₈.", "Coordinates of k are in the reciprocal axes of the conventional cell."], "caution": "Some of these results are doubtful; see the notes after them.", "values": {"band_gap_eV": 2.23, "band_gap_with_spin_orbit_eV": 2.19, "gap_type": null, "bowing_at_this_x_eV": null, "end_members_gaps_in_this_structure_eV": {"Sb2S3": 1.82}, "mixing_energy_meV_per_atom": 26.4, "interaction_parameter_eV_per_shared_site": 0.282, "formation_energy_eV_per_atom": -1.083, "density_g_per_cm3": 4.49, "volume_Å3_per_atom": 23.32, "volume_above_vegards_law_percent": -0.5}, "structure": {"cell": {"a": 11.009, "b": 3.901, "c": 10.858}, "sites": [[{"Sb": 0.625, "Y": 0.375}, "4c", 0.0124, 0.25, 0.1778], [{"Sb": 0.625, "Y": 0.375}, "4c", 0.3337, 0.25, 0.9724], ["S", "4c", 0.048, 0.25, 0.6294], ["S", "4c", 0.2157, 0.25, 0.3085], ["S", "4c", 0.3786, 0.25, 0.5572]], "relaxed_in": "r²SCAN+rVV10", "starting_structure": "one between the relaxed Sb2S3 and Y2S3, both begun in the structure of Sb2S3, which is a measured one from the Crystallography Open Database"}, "ground_state": {"method": "r²SCAN+rVV10", "program": "dft", "energy_above_hull_meV_per_atom": 26}, "notes_on_the_results": {"notes": ["The valence top has only 32% of its weight at Γ, unlike an end member's, so the gap counts as neither direct nor indirect. It may be narrower in a larger cell.", "The gap with spin–orbit coupling is HSE06's, less the 0.04 eV that the coupling takes from r²SCAN+rVV10's gap in this cell.", "The bowing has no value, since the end members' structures differ too much. Taken as they stand, the gaps would give −1.38 eV.", "That figure is of the gap from Γ to zone-boundary point k = (0, 0, 0.5), which is 1.82 eV in Sb2S3 and 2.05 in Y2S3.", "In the form that it relaxes to, Y2S3 has a gap of 1.41 eV.", "Y2S3 keeps this space group, but differs much from Sb2S3 in its atoms' places or its cell's shape, and the mixing energy and Vegard's law are taken from that form.", "The structure is the supercell's average, in Sb2S3's symmetry, and the atoms lie up to 0.51 Å from its sites. A learned potential took the relaxation's first steps, and DFT finished it.", "The Y₂S₃ on the hull lies 10 meV per atom below a measured form, which is in space group P2_1/m (COD 4030479)."]}, "run_times": {"this_property": ["r²SCAN+rVV10 single point, 2 runs (20 atoms): 5 s (12 k-points) and 15 s (20 k-points, spin-polarised) on 4 vCPUs (AMD EPYC).", "r²SCAN+rVV10 relaxation, 2 runs (20 atoms): 28 s (90 k-points, 5 steps) and 39 s (20 k-points, 8 steps) on 4 vCPUs.", "r²SCAN+rVV10 single point with band energies, 2 runs (20 atoms, 20 k-points): 4 s (bands at 17 k-points) and 9 s (bands at 59 k-points) on 16 vCPUs (AMD EPYC).", "r²SCAN+rVV10 single point with band energies, 2 runs (20 atoms, 20 k-points, bands at 8 k-points): 7 to 8 s each on 4 vCPUs (AMD EPYC).", "r²SCAN+rVV10+SOC single point with band energies (20 atoms, 12 k-points, bands at 13 k-points): 11 s on 16 vCPUs (AMD EPYC).", "The learned potential PET-MAD, first guess at the structure, which DFT may not use (20 atoms): 20 s on 4 vCPUs (AMD EPYC).", "r²SCAN+rVV10 single point, 4 runs (20 atoms): from 16 s (24 k-points, spin-polarised) to 24 s (48 k-points) on 4 vCPUs (AMD EPYC), summing to 78 s.", "r²SCAN+rVV10 single point, 3 runs (20 atoms): from 6 s (90 k-points) to 9 s (96 k-points) on 16 vCPUs (AMD EPYC), summing to 23 s.", "r²SCAN+rVV10 relaxation, 4 runs: from 7 s (20 atoms, 24 k-points, 4 steps) to 3.2 min (120 atoms, 2×2×2 k-mesh, 7 steps) on 16 vCPUs (AMD EPYC), summing to 3.8 min.", "r²SCAN+rVV10 single point with band energies, 3 runs: from 7 s (20 atoms, 72 k-points, bands at 4 k-points) to 34 s (120 atoms, 1 k-point, bands at 2 k-points) on 16 vCPUs (AMD EPYC), summing to 58 s.", "r²SCAN+rVV10 single point with band energies, 2 runs (20 atoms, 6 k-points, bands at 4 k-points): 10 to 12 s each on 4 vCPUs (AMD EPYC).", "The learned potential PET-MAD, relaxations of the shaken end members, with the choice of their supercell (120 atoms): 73 s on 4 vCPUs (AMD EPYC).", "HSE06 single point with band energies, 2 runs (20 atoms, bands at 4 k-points): 28 s (32 k-points) and 39 s (63 k-points) on 32 vCPUs (AMD EPYC).", "HSE06 single point with band energies, 2 runs (20 atoms, 6 k-points, bands at 4 k-points): 38 to 44 s each on 16 vCPUs (AMD EPYC).", "icet and the learned potential PET-MAD, search for a special quasirandom structure, and its relaxation to start DFT from (120 atoms): 2.9 min on 4 vCPUs (AMD EPYC).", "r²SCAN+rVV10+SOC single point with band energies, 3 runs: from 11 s (20 atoms, 6 k-points, bands at 4 k-points) to 1.9 min (120 atoms, 1 k-point, bands at 2 k-points) on 16 vCPUs (AMD EPYC), summing to 2.3 min.", "HSE06 single point with unfolded bands (120 atoms, 1 k-point, bands at 2 k-points): 22 min on 32 vCPUs (AMD EPYC).", "Together these used 15 vCPU-hours.", "Of these, the runs added for a random alloy's supercell (methods run: r²SCAN+rVV10, a learned potential, HSE06, r²SCAN+rVV10+SOC) used 15 vCPU-hours.", "A calculation may also rest on runs that weren't added for it.", "Its runs, timed or not, include those on its pure end members."]}}